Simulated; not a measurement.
{"formula": "LiCeSi2", "space_group": "Pnma", "property": "a calculation that gave no result", "of": {"calculation": "small strains"}, "method": {"name": "small strains, for the crystal as relaxed in r²SCAN", "program": "The DFT code for the ground state"}, "notes": ["The remaining notes are on the crystal's structure and ground state.", "r²SCAN leaves the 4f electron of trivalent Ce at the Fermi level, which can make an insulator a metal. A partly filled 4f shell has several states in r²SCAN, and a calculation can end in one that is up to 0.1 eV per atom above the lowest.", "r²SCAN can give a metal moments that are too large, or that the real one lacks, and can choose the wrong order."], "structure": {"cell": {"a": 7.781, "b": 3.877, "c": 10.629}, "sites": [["Li", "4c", 0.0045, 0.25, 0.109], ["Ce", "4c", 0.3632, 0.25, 0.8653], ["Si", "4c", 0.2707, 0.25, 0.5734], ["Si", "4c", 0.3336, 0.25, 0.1792]], "relaxed_in": "r²SCAN", "starting_structure": "a calculated one from the Materials Project"}, "ground_state": {"method": "r²SCAN", "program": "dft", "energy_above_hull_meV_per_atom": 0, "magnetic_order": "antiferromagnetic"}, "notes_on_the_results": {"notes": ["A strained cell's electrons did not reach self-consistency."]}, "run_times": {"this_calculation": ["r²SCAN relaxation in a fixed cell for the elastic constants, with its SCF unconverged, 10 runs (32 atoms, 180 k-points, spin-polarised): 5.4 to 18 min each on 16 vCPUs (AMD EPYC), summing to 1.7 h.", "r²SCAN relaxation in a fixed cell for the elastic constants, 7 runs (32 atoms, 180 k-points, spin-polarised): from 13 min (5 steps) to 23 min (6 steps) on 16 vCPUs (AMD EPYC), summing to 2.1 h.", "Together these used 60 vCPU-hours."]}}